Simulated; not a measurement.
{"formula": "MgCO3", "space_group": "R-3c", "property": "point defect", "of": {"defect": "interstitial H"}, "method": {"name": "HSE06 supercell at one k-point, with the atoms held where r²SCAN left them after a search in PBEsol, and corrected for its size", "program": "VASP 6.6.1, with our DFT code for the band gap and the permittivities, and pydefect 0.10.1 for the correction", "known_error": "Hydrogen's levels were 0.09 eV from measured ones on average in eight semiconductors, though in wide gaps it came out deep where a shallow state is also seen."}, "notes": ["Charges from +1 to −1 were calculated, in a supercell of 110 atoms whose images lie 10.3 Å apart. There, at one mean-value k-point, away from Γ, VASP relaxed nine defect structures with PBEsol, and then, with r²SCAN, the best at each charge that the defect held. A relaxation stops, often at its first step in the second functional, once it is predicted to gain under 4 meV more in the first or 8 meV in the second, and that gain is counted. One that runs out of steps may have up to 50 meV left. The size correction (after Kumagai and Oba) uses a static permittivity of 5.5 to 7.1 by axis.", "Only its likeliest places were calculated, so a lower one may have been missed. Only the nearest neighbours are listed, so longer bonds may be left out.", "The remaining notes are on the crystal's structure and ground state.", "The gap in r²SCAN is typically 20 to 30% too narrow, by our tests."], "caution": "Some of these results are doubtful; see the notes after them.", "structure": {"cell": {"a": 4.636, "c": 14.949}, "sites": [["Mg", "6b", 0, 0, 0], ["C", "6a", 0, 0, 0.25], ["O", "18e", 0.277, 0, 0.25]], "relaxed_in": "r²SCAN", "starting_structure": "a measured one from the Crystallography Open Database"}, "values": {"host_band_gap_eV": 7.16, "stable_charges": [1, -1], "transition_levels": [{"charges": "+1/-1", "above_valence_band_eV": 3.95, "below_conduction_band_eV": 3.22}]}, "ground_state": {"method": "r²SCAN", "program": "our DFT code", "energy_above_hull_meV_per_atom": 0, "magnetic_order": "none"}, "notes_on_the_results": {"notes": ["VASP then ran HSE06 on three of the defect's structures and on the perfect cell, with the atoms held. Those are the states that were stable in r²SCAN or might become so, and the hybrid hasn't tested any other charge. The valence-band top is the perfect cell's highest level, moved by r²SCAN's step from its k-point to the true top, and the gap of 7.2 eV is HSE06's by our DFT code.", "As the Fermi level rises through the gap, the defect's charge goes from +1 to −1. (+1/−1) lies 3.95 eV above the valence-band top and 3.22 eV below the conduction-band bottom. It takes more than one electron at once (negative U), and there the charge 0 lies 1.27 eV higher.", "Counting from the valence-band top, the study from r²SCAN's energies, in the same gap, has (+1/−1) at 3.90 eV.", "At a charge of +1, it has 2 O at 1.11 to 1.32 Å. At a charge of −1, it has 1 C at 1.09 Å.", "HSE06 often makes so wide a gap too narrow, by a few tenths of an eV or, in the widest, by over 2 eV, so levels may lie further from one edge or both than is given, and one just inside the true gap may be missed.", "The remaining notes are on the crystal's structure and ground state.", "Learned potentials relaxed some other structures of this formula and put them higher, and DFT didn't calculate them, so one may still be lower."]}, "run_times": {"this_property": ["Our DFT code, r²SCAN single point (10 atoms, 100 k-points): 6 s on 4 vCPUs (AMD EPYC).", "Our DFT code, HSE06 single point with band energies (10 atoms, 4×4×4 k-mesh, bands at 4 k-points): 15 s on 16 vCPUs (AMD EPYC).", "Our DFT code, r²SCAN single point with band energies (10 atoms, 200 k-points, bands at 4 k-points): 4 s on 4 vCPUs (AMD EPYC).", "Our DFT code, r²SCAN DFPT Γ-point phonons, permittivity and Born charges with their ground state (10 atoms, 100 k-points, further k-points of its own for the field's response): 9 s on 16 vCPUs (AMD EPYC).", "pydefect, finite-size charge corrections, 11 runs: 3 s each on 4 vCPUs (AMD EPYC), summing to 33 s.", "Its runs, timed or not, include those on the perfect crystal, and the semilocal search for the defect's structures."]}}